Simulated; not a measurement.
{"material": "Fm-3m DyH₂(111) on I4/mcm Fe₂B(101)", "family": "joints between two conductors", "design": {"substrate": "Fe2B", "film": "DyH2", "fit": 1}, "method": "One abrupt interface between two stoichiometric slabs in vacuum, at 0 K, with the film strained to the substrate. Indices are on the axes of each space group's standard setting. Each crystal was relaxed beforehand in r²SCAN+rVV10 in VASP. The learned potential PET-MAD ranked its faces and endings, and with D3 chose the arrangement, and but for magnetic metals and some other magnets set the film's thinning and inner displacements and each slab's far face, which DFT holds as they are. r²SCAN+rVV10 in our DFT code (PAW, 480 eV, dipole correction) relaxed up to 6 Å on each side of the interface, and the same atoms of each slab alone, for up to three pairs of endings. The values are those of the pair with the highest work of separation less the cost of its two cuts, which is the potential's less what the bare slabs gain in DFT.", "check_against_measurements": {"summary": "The works were compared with published values for 30 pairs. The 6 pairs of solid elements, whose values rest on estimated surface energies, were 0.27 J/m² off (root mean square), but the 24 of a metal on a carbide, nitride or boride, mostly measured as liquid drops and then raised by 28% (the median by which the solid metals' calculated surface energies exceed their liquids' measured surface tensions), were 1.3 J/m² too high on average, and their differences hardly beat predicting none (1.15 against 1.26 J/m²). The work functions of 41 faces, nearly all of elements, were 0.31 eV off, and 0.11 eV too low on average. Works between other compounds, and the distance, are unchecked. About a fifth of the library was added after this comparison: most of its magnets, ordered alloys and semimetals, every crystal of over 24 atoms, and those with Pr, Nd or a noble gas.", "properties": {"work of separation": {"bar": "missed, with an error in a change of 1.18 J/m², against a bar of 0.45 and 1.44 for predicting no change", "least_change_taken_as_resolved": "1.45 J/m²"}, "contact potential": {"bar": "missed, with an error in a change of 0.41 eV, against a bar of 0.30 and 0.82 for predicting no change", "least_change_taken_as_resolved": "0.45 eV"}}}, "known_limit": "Where our DFT code holds a lanthanide's 4f shell in the core, it uses pslibrary's PAW files with an added f projector. That projector was set by agreement with VASP, so a repeat in VASP isn't wholly independent.", "warnings": ["The 4f electrons of Dy are held in the core, as for a trivalent atom, by pslibrary's PAW files with an added f projector that was set by agreement with VASP.", "Nothing tests how far the two crystals would react in time, or whether this interface could be grown. Other faces, endings or oxygen contents can give very different values."], "caution": "Some of these results are doubtful; see the notes after them.", "substrate": {"formula": "Fe2B", "space_group": "I4/mcm", "lattice_lengths_A": [5.081, 5.081, 4.226], "face": "(101)", "cells_in_the_ending": 1, "outer_planes_before_relaxing": "FeB, Fe at 0.5 Å, FeB at 1.8 Å, Fe at 2.2 Å", "on_the_relaxed_bare_face": "each element's outermost atom lies at a depth of 0.0 Å for Fe and 0.4 Å for B", "bare_work_function_eV": 4.23}, "film": {"formula": "DyH2", "space_group": "Fm-3m", "lattice_lengths_A": [5.168, 5.168, 5.168], "face": "(111)", "cells_in_the_ending": 1, "outer_planes_before_relaxing": "H, Dy at 0.7 Å, H at 1.5 Å, H at 3.0 Å", "on_the_relaxed_bare_face": "each element's outermost atom lies at a depth of 0.0 Å for H and 0.9 Å for Dy", "note": "The lattice lengths are the unstrained crystal's, and the bare levels the strained film's.", "bare_work_function_eV": 2.9}, "fit": "7 cells of DyH₂(111) on 5 of Fe₂B(101), with [1-21] along [10-1], in 83.9 Å² and 189 atoms; the film is strained by +4.4% and −0.7% in the plane and −0.4% along its normal", "values": {"work_of_separation_J_per_m2": 2.62, "shortest_distance_across_A": 1.71, "contact_potential_eV": -1.33}, "standard_errors": {}, "definitions": {"work_of_separation_J_per_m2": "The energy to part the interface into two relaxed slabs, with the film still strained.", "shortest_distance_across_A": "The shortest distance between an atom of the substrate and one of the film.", "contact_potential_eV": "The film's work function less the substrate's, on the bare faces that join."}, "search": ["the learned potential PET-MAD, with D3's dispersion, relaxed 32 placings, and has a work of separation of 3.09 J/m² for this one", "Fe₂B ends, before relaxing and in one cell of its face, in FeB, Fe at 0.5 Å, FeB at 1.8 Å, Fe at 2.2 Å", "DyH₂ ends, before relaxing and in one cell of its face, in H, Dy at 0.7 Å, H at 1.5 Å, H at 3.0 Å", "the potential has no spin, and was given Cr in place of Fe and Y in place of Dy", "in the search, ferromagnetic Fe₂B kept its bulk's structure throughout"], "other_endings": [], "bonding": "shortest distance across 1.71 Å (H–Fe, the film's atom first); contacts within 1.17 times their covalent radii and 0.7 Å of both atoms' shortest: H–Fe 6.0 per nm² at 1.71–1.85 Å, Dy–B 7.1 per nm² at 2.57–3.13 Å, Dy–Fe 7.1 per nm² at 2.95–3.43 Å", "structure": {"cell_A": [[5.239, 4.028, 0.0], [-10.362, 8.056, 0.0], [0.0, 0.0, 35.84]], "symbols": "Fe B Fe Fe B Fe Fe B Fe Fe B Fe Fe B Fe Fe B Fe Fe B Fe Fe B Fe Fe B Fe Fe B Fe Fe B Fe Fe B Fe Fe B Fe Fe B Fe Fe B Fe Fe B Fe Fe B Fe Fe B Fe Fe B Fe Fe B Fe Fe B Fe Fe B Fe Fe B Fe Fe B Fe Fe B Fe Fe B Fe Fe B Fe Fe B Fe Fe B Fe Fe B Fe Fe B Fe Fe B Fe Fe B Fe Fe B Fe Fe B Fe H Dy H H Dy H H Dy H H Dy H H Dy H H Dy H H Dy H H Dy H H Dy H H Dy H H Dy H H Dy H H Dy H H Dy H H Dy H H Dy H H Dy H H Dy H H Dy H H Dy H H Dy H H Dy H H Dy H H Dy H H Dy H H Dy H H Dy H H Dy H", "substrate_atoms": 105, "positions_from_the_learned_potential_A": [[-4.45, 11.53, 6.74], [-4.47, 9.38, 7.01], [-2.39, 9.91, 7.28], [-7.63, 8.03, 8.36], [-5.54, 8.56, 8.63], [-4.49, 10.43, 8.9], [-2.42, 9.88, 9.99], [-6.61, 7.73, 10.26], [-4.53, 8.27, 10.53], [-4.53, 10.41, 11.61], [-7.68, 6.91, 11.88], [-2.47, 8.79, 12.15], [-4.57, 8.24, 13.24], [-3.52, 10.11, 13.5], [-6.67, 6.62, 13.77], [-2.5, 8.76, 14.86], [-4.59, 9.29, 15.13], [-8.78, 7.14, 15.4], [-6.71, 6.59, 16.48], [-5.66, 8.47, 16.75], [-3.57, 9.0, 17.02], [-1.35, 7.5, 6.74], [-1.37, 5.35, 7.01], [0.71, 5.88, 7.28], [-4.53, 4.0, 8.36], [-2.44, 4.53, 8.63], [-1.4, 6.41, 8.9], [0.67, 5.86, 9.99], [-3.52, 3.71, 10.26], [-1.43, 4.24, 10.53], [-1.43, 6.38, 11.61], [0.65, 6.91, 11.88], [0.63, 4.76, 12.15], [-1.47, 4.21, 13.24], [-0.42, 6.09, 13.5], [1.66, 6.62, 13.77], [0.59, 4.73, 14.86], [-1.49, 5.26, 15.13], [-0.44, 7.14, 15.4], [1.63, 6.59, 16.48], [-2.56, 4.44, 16.75], [-0.48, 4.97, 17.02], [-5.52, 7.5, 6.74], [-5.54, 5.35, 7.01], [-3.46, 5.88, 7.28], [-3.46, 8.03, 8.36], [-1.37, 8.56, 8.63], [-5.56, 6.41, 8.9], [-3.49, 5.86, 9.99], [-2.44, 7.73, 10.26], [-0.36, 8.27, 10.53], [-5.6, 6.38, 11.61], [-3.52, 6.91, 11.88], [-3.54, 4.76, 12.15], [-0.4, 8.24, 13.24], [-4.59, 6.09, 13.5], [-2.5, 6.62, 13.77], [-3.57, 4.73, 14.86], [-5.66, 5.26, 15.13], [-4.61, 7.14, 15.4], [-2.54, 6.59, 16.48], [-1.49, 8.47, 16.75], [-4.65, 4.97, 17.02], [1.74, 3.48, 6.74], [1.72, 1.32, 7.01], [-6.55, 9.91, 7.28], [3.81, 4.0, 8.36], [0.65, 0.5, 8.63], [1.7, 2.38, 8.9], [-6.59, 9.88, 9.99], [4.82, 3.71, 10.26], [-8.7, 8.27, 10.53], [1.66, 2.35, 11.61], [3.75, 2.88, 11.88], [-6.63, 8.79, 12.15], [-8.73, 8.24, 13.24], [2.68, 2.06, 13.5], [-5.6, 10.65, 13.77], [-6.67, 8.76, 14.86], [1.61, 1.24, 15.13], [2.66, 3.11, 15.4], [-5.64, 10.62, 16.48], [0.54, 0.41, 16.75], [-7.74, 9.0, 17.02], [-2.42, 3.48, 6.74], [2.79, 5.35, 7.01], [-0.36, 1.86, 7.28], [-0.36, 4.0, 8.36], [1.72, 4.53, 8.63], [-2.47, 2.38, 8.9], [-0.4, 1.83, 9.99], [0.65, 3.71, 10.26], [2.74, 4.24, 10.53], [-2.5, 2.35, 11.61], [-0.42, 2.88, 11.88], [-0.44, 0.73, 12.15], [2.7, 4.21, 13.24], [-1.49, 2.06, 13.5], [0.59, 2.59, 13.77], [-0.48, 0.7, 14.86], [2.68, 5.26, 15.13], [-1.51, 3.11, 15.4], [0.56, 2.56, 16.48], [1.61, 4.44, 16.75], [3.69, 4.97, 17.02], [1.96, 6.02, 29.1], [-1.53, 3.33, 28.19], [-3.53, 4.08, 27.55], [-1.54, 3.33, 26.0], [-3.53, 4.08, 25.25], [1.92, 5.98, 24.52], [-3.53, 4.06, 22.98], [1.9, 5.96, 22.23], [-1.62, 3.26, 21.46], [1.79, 5.99, 19.98], [-1.72, 3.24, 19.05], [-4.02, 4.33, 18.52], [-5.49, 4.86, 29.1], [-3.74, 6.21, 28.19], [-5.74, 6.96, 27.55], [-3.75, 6.21, 26.0], [-5.75, 6.96, 25.25], [-5.54, 4.83, 24.52], [-5.74, 6.95, 23.01], [-5.52, 4.83, 22.29], [-3.77, 6.18, 21.59], [-5.4, 4.95, 20.13], [-3.68, 6.32, 19.33], [-5.58, 6.19, 18.01], [-1.76, 5.44, 29.1], [-0.02, 6.78, 28.19], [-2.02, 7.53, 27.55], [-0.02, 6.78, 26.0], [-2.02, 7.53, 25.25], [-1.81, 5.41, 24.52], [-2.01, 7.52, 23.0], [-1.8, 5.37, 22.27], [-0.08, 6.72, 21.51], [-1.89, 5.29, 20.06], [-0.19, 6.84, 19.21], [-2.01, 7.57, 20.13], [-7.7, 7.74, 29.1], [-5.95, 9.08, 28.19], [-7.96, 9.83, 27.55], [-5.96, 9.08, 26.0], [-7.96, 9.84, 25.25], [-7.75, 7.71, 24.52], [-7.98, 9.84, 22.99], [-7.75, 7.71, 22.28], [-6.02, 9.03, 21.58], [-7.71, 7.65, 20.08], [-5.93, 8.99, 19.3], [-7.93, 9.59, 18.67], [-3.97, 8.32, 29.1], [-2.23, 9.66, 28.19], [-4.23, 10.41, 27.55], [-2.24, 9.66, 26.0], [-4.23, 10.41, 25.25], [-4.02, 8.29, 24.52], [-4.25, 10.42, 23.01], [-4.02, 8.29, 22.31], [-2.29, 9.62, 21.6], [-4.04, 8.33, 20.14], [-2.11, 9.61, 19.31], [-4.13, 10.05, 18.39], [0.45, 2.56, 29.1], [2.2, 3.9, 28.19], [0.19, 4.66, 27.55], [2.19, 3.9, 26.0], [0.19, 4.66, 25.25], [0.4, 2.53, 24.52], [0.19, 4.64, 22.98], [0.37, 2.51, 22.24], [2.1, 3.84, 21.46], [0.31, 2.45, 19.99], [2.02, 3.74, 19.13], [-0.11, 4.69, 18.71], [-6.19, 11.19, 29.1], [-9.68, 8.51, 28.19], [-1.32, 1.2, 27.55], [-9.69, 8.51, 26.0], [-1.32, 1.2, 25.25], [-6.23, 11.16, 24.52], [-1.34, 1.2, 22.98], [-6.26, 11.15, 22.26], [-9.76, 8.45, 21.53], [-6.24, 11.08, 20.05], [-9.76, 8.37, 19.24], [3.79, 5.07, 18.75]], "relaxed_positions_A": [[-4.45, 11.53, 6.74], [-4.47, 9.38, 7.01], [-2.39, 9.91, 7.28], [-7.63, 8.03, 8.36], [-5.54, 8.56, 8.63], [-4.49, 10.43, 8.9], [-2.42, 9.88, 9.99], [-6.61, 7.73, 10.26], [-4.53, 8.27, 10.53], [-4.53, 10.41, 11.61], [-7.68, 6.91, 11.88], [-2.45, 8.78, 12.16], [-4.55, 8.25, 13.26], [-3.47, 10.13, 13.5], [-6.62, 6.59, 13.82], [-2.5, 8.78, 14.92], [-4.61, 9.29, 15.16], [-8.69, 7.11, 15.46], [-6.58, 6.66, 16.71], [-5.65, 8.59, 16.57], [-3.61, 8.92, 17.02], [-1.35, 7.5, 6.74], [-1.37, 5.35, 7.01], [0.71, 5.88, 7.28], [-4.53, 4.0, 8.36], [-2.44, 4.53, 8.63], [-1.4, 6.41, 8.9], [0.67, 5.86, 9.99], [-3.52, 3.71, 10.26], [-1.43, 4.24, 10.53], [-1.43, 6.38, 11.61], [0.65, 6.91, 11.88], [0.63, 4.76, 12.13], [-1.46, 4.24, 13.24], [-0.38, 6.13, 13.47], [1.69, 6.63, 13.79], [0.58, 4.73, 14.78], [-1.51, 5.24, 15.18], [-0.43, 7.1, 15.46], [1.7, 6.54, 16.51], [-2.45, 4.49, 16.6], [-0.35, 4.9, 16.93], [-5.52, 7.5, 6.74], [-5.54, 5.35, 7.01], [-3.46, 5.88, 7.28], [-3.46, 8.03, 8.36], [-1.37, 8.56, 8.63], [-5.56, 6.41, 8.9], [-3.49, 5.86, 9.99], [-2.44, 7.73, 10.26], [-0.36, 8.27, 10.53], [-5.6, 6.38, 11.61], [-3.52, 6.91, 11.88], [-3.53, 4.75, 12.15], [-0.38, 8.28, 13.29], [-4.52, 6.14, 13.46], [-2.47, 6.64, 13.81], [-3.6, 4.76, 14.86], [-5.7, 5.23, 15.32], [-4.55, 7.09, 15.47], [-2.46, 6.6, 16.65], [-1.44, 8.52, 16.8], [-4.52, 4.69, 17.02], [1.74, 3.48, 6.74], [1.72, 1.32, 7.01], [-6.55, 9.91, 7.28], [3.81, 4.0, 8.36], [0.65, 0.5, 8.63], [1.7, 2.38, 8.9], [-6.59, 9.88, 9.99], [4.82, 3.71, 10.26], [-8.7, 8.27, 10.53], [1.66, 2.35, 11.61], [3.75, 2.88, 11.88], [-6.62, 8.77, 12.14], [-8.72, 8.23, 13.24], [2.71, 2.07, 13.47], [-5.57, 10.64, 13.78], [-6.69, 8.75, 14.81], [1.58, 1.22, 15.11], [2.68, 3.08, 15.39], [-5.62, 10.67, 16.51], [0.59, 0.49, 16.52], [-7.73, 9.09, 16.92], [-2.42, 3.48, 6.74], [2.79, 5.35, 7.01], [-0.36, 1.86, 7.28], [-0.36, 4.0, 8.36], [1.72, 4.53, 8.63], [-2.47, 2.38, 8.9], [-0.4, 1.83, 9.99], [0.65, 3.71, 10.26], [2.74, 4.24, 10.53], [-2.5, 2.35, 11.61], [-0.42, 2.88, 11.88], [-0.43, 0.73, 12.13], [2.71, 4.22, 13.22], [-1.46, 2.09, 13.46], [0.62, 2.59, 13.76], [-0.49, 0.7, 14.77], [2.67, 5.24, 15.11], [-1.48, 3.08, 15.41], [0.57, 2.56, 16.5], [1.68, 4.48, 16.52], [3.77, 4.95, 16.91], [1.97, 6.0, 28.95], [-1.53, 3.31, 28.04], [-3.53, 4.06, 27.4], [-1.53, 3.31, 25.85], [-3.53, 4.06, 25.1], [1.92, 5.97, 24.37], [-3.52, 4.04, 22.86], [1.9, 5.95, 22.1], [-1.63, 3.23, 21.31], [1.79, 5.94, 19.82], [-1.73, 3.26, 18.94], [-3.92, 4.2, 18.55], [-5.48, 4.85, 28.95], [-3.74, 6.19, 28.04], [-5.74, 6.94, 27.4], [-3.75, 6.19, 25.85], [-5.74, 6.94, 25.1], [-5.53, 4.81, 24.37], [-5.76, 6.94, 22.89], [-5.5, 4.82, 22.2], [-3.81, 6.14, 21.48], [-5.45, 4.88, 20.02], [-3.83, 6.27, 19.25], [-5.93, 6.82, 18.52], [-1.76, 5.42, 28.95], [-0.01, 6.76, 28.04], [-2.02, 7.51, 27.4], [-0.02, 6.76, 25.85], [-2.02, 7.52, 25.1], [-1.81, 5.39, 24.37], [-2.01, 7.5, 22.88], [-1.82, 5.35, 22.14], [-0.09, 6.7, 21.39], [-1.91, 5.28, 19.91], [-0.23, 6.79, 19.11], [-2.08, 7.47, 20.14], [-7.7, 7.72, 28.95], [-5.95, 9.06, 28.04], [-7.95, 9.82, 27.4], [-5.96, 9.06, 25.85], [-7.95, 9.82, 25.1], [-7.74, 7.69, 24.37], [-7.99, 9.82, 22.86], [-7.77, 7.68, 22.16], [-6.05, 9.01, 21.45], [-7.75, 7.63, 19.96], [-5.95, 8.95, 19.19], [-7.95, 9.58, 18.56], [-3.97, 8.3, 28.95], [-2.22, 9.64, 28.04], [-4.23, 10.39, 27.4], [-2.23, 9.64, 25.85], [-4.23, 10.39, 25.1], [-4.02, 8.27, 24.37], [-4.26, 10.4, 22.88], [-4.05, 8.26, 22.2], [-2.3, 9.59, 21.54], [-4.07, 8.31, 20.03], [-2.19, 9.54, 19.33], [-4.15, 10.05, 18.39], [0.45, 2.54, 28.95], [2.2, 3.89, 28.04], [0.2, 4.64, 27.4], [2.19, 3.88, 25.85], [0.2, 4.64, 25.1], [0.41, 2.51, 24.37], [0.19, 4.62, 22.84], [0.37, 2.49, 22.1], [2.09, 3.82, 21.32], [0.32, 2.44, 19.81], [2.04, 3.75, 18.99], [-0.04, 4.66, 18.61], [-6.18, 11.18, 28.95], [-9.68, 8.49, 28.04], [-1.32, 1.18, 27.4], [-9.68, 8.49, 25.85], [-1.32, 1.19, 25.1], [-6.23, 11.14, 24.37], [-1.34, 1.18, 22.84], [-6.26, 11.13, 22.12], [-9.78, 8.42, 21.38], [-6.26, 11.08, 19.88], [-9.74, 8.33, 19.08], [3.81, 5.08, 18.61]], "largest_force_eV_per_A": 0.067}, "notes_on_the_results": {"warnings": ["The joined cell has rearranged, moving an atom of H in DyH₂ by 1.7 Å, and another search could end elsewhere."]}, "run_times": ["structure search with the learned potential PET-MAD and D3 (189 atoms): 335 s on 16 vCPUs (AMD EPYC).", "r²SCAN+rVV10 relaxation of a slab in our DFT code, 3 runs (84 to 189 atoms): 81 to 3,432 s each on 16 vCPUs (AMD EPYC, Intel Xeon).", "r²SCAN+rVV10 single point of a slab in our DFT code (189 atoms): 806 s on 60 vCPUs (AMD EPYC).", "r²SCAN+rVV10 single point of a slab in our DFT code, 2 runs (84 to 105 atoms): 103 to 230 s each on 16 vCPUs (AMD EPYC)."]}